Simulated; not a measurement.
{"formula": "NaH2PO4·H2O", "space_group": "Pna2_1", "property": "infrared spectrum", "method": {"name": "r²SCAN, from the harmonic vibrations at Γ and the Born charges", "program": "dft", "known_error": "In our tests of r²SCAN on 200 measured infrared and Raman lines of 41 crystals, half of the frequencies were within 1.6% and nine in ten within 7%, soft ones worst, but no intensity was compared with a measurement."}, "notes": ["By symmetry, the optical modes are 33A2, seen in Raman spectra alone; and 32A1 + 32B1 + 32B2, seen in both Raman and infrared spectra.", "Only a few kinds of bond are examined in naming a mode's motion, so it may also stretch others.", "The lines are at their harmonic, transverse frequencies. Stability away from Γ wasn't calculated. Intensities are areas, averaged over directions and for a mole of the formula as it's written. A relative one has the largest as 100, and is null where symmetry forbids the line. Brackets give the direction of the field that is absorbed. Only the main shares of the kinetic energy are given.", "The remaining notes are on the crystal's structure and ground state.", "The gap in r²SCAN is typically 20 to 30% too narrow, by our tests."], "caution": "Some of these results are doubtful; see the notes after them.", "values": {"infrared_active_lines": 96, "strongest_line_cm-1": 2829, "its_intensity_km_per_mol": 1966, "total_intensity_km_per_mol": 11710, "highest_polar_longitudinal_frequency_cm-1": 3655, "lines": [{"frequency_cm-1": 61, "symmetry": "A2", "relative_intensity": null, "raman_active": true, "kinetic_energy": "O 77%"}, {"frequency_cm-1": 79, "symmetry": "A1 (∥ c)", "relative_intensity": 0, "raman_active": true, "kinetic_energy": "O 70%, P 26%", "motion": "shifts H₂PO₄ groups"}, {"frequency_cm-1": 80, "symmetry": "A2", "relative_intensity": null, "raman_active": true, "kinetic_energy": "O 68%, P 16%"}, {"frequency_cm-1": 87, "symmetry": "B2 (∥ b)", "relative_intensity": 0, "raman_active": true, "kinetic_energy": "O 76%"}, {"frequency_cm-1": 90, "symmetry": "A2", "relative_intensity": null, "raman_active": true, "kinetic_energy": "O 67%, Na 23%"}, {"frequency_cm-1": 98, "symmetry": "A1 (∥ c)", "relative_intensity": 0, "raman_active": true, "kinetic_energy": "O 68%, Na 16%"}, {"frequency_cm-1": 101, "symmetry": "B1 (∥ a)", "relative_intensity": 0, "raman_active": true, "kinetic_energy": "O 65%, P 18%"}, {"frequency_cm-1": 107, "symmetry": "B1 (∥ a)", "relative_intensity": 0, "raman_active": true, "kinetic_energy": "O 85%", "motion": "turns H₂PO₄ groups"}, {"frequency_cm-1": 108, "symmetry": "A1 (∥ c)", "relative_intensity": 1, "raman_active": true, "kinetic_energy": "O 57%, Na 34%"}, {"frequency_cm-1": 109, "symmetry": "A2", "relative_intensity": null, "raman_active": true, "kinetic_energy": "Na 49%, O 39%"}, {"frequency_cm-1": 109, "symmetry": "B2 (∥ b)", "relative_intensity": 0, "raman_active": true, "kinetic_energy": "O 75%"}, {"frequency_cm-1": 120, "symmetry": "B2 (∥ b)", "relative_intensity": 0, "raman_active": true, "kinetic_energy": "O 58%, Na 35%"}, {"frequency_cm-1": 121, "symmetry": "A1 (∥ c)", "relative_intensity": 0, "raman_active": true, "kinetic_energy": "O 64%, Na 31%"}, {"frequency_cm-1": 130, "symmetry": "A2", "relative_intensity": null, "raman_active": true, "kinetic_energy": "O 58%, Na 39%"}, {"frequency_cm-1": 135, "symmetry": "B2 (∥ b)", "relative_intensity": 0, "raman_active": true, "kinetic_energy": "O 54%, Na 38%"}, {"frequency_cm-1": 136, "symmetry": "B1 (∥ a)", "relative_intensity": 1, "raman_active": true, "kinetic_energy": "O 47%, Na 40%"}, {"frequency_cm-1": 140, "symmetry": "A1 (∥ c)", "relative_intensity": 0, "raman_active": true, "kinetic_energy": "Na 78%, O 19%"}, {"frequency_cm-1": 146, "symmetry": "B1 (∥ a)", "relative_intensity": 1, "raman_active": true, "kinetic_energy": "O 60%, Na 22%, P 16%"}, {"frequency_cm-1": 149, "symmetry": "B2 (∥ b)", "relative_intensity": 0, "raman_active": true, "kinetic_energy": "O 91%", "motion": "shifts H₂O groups"}, {"frequency_cm-1": 153, "symmetry": "A2", "relative_intensity": null, "raman_active": true, "kinetic_energy": "Na 56%, O 41%"}, {"frequency_cm-1": 155, "symmetry": "B1 (∥ a)", "relative_intensity": 0, "raman_active": true, "kinetic_energy": "O 86%", "motion": "shifts H₂O groups"}, {"frequency_cm-1": 162, "symmetry": "A2", "relative_intensity": null, "raman_active": true, "kinetic_energy": "O 70%, Na 17%"}, {"frequency_cm-1": 163, "symmetry": "A1 (∥ c)", "relative_intensity": 0, "raman_active": true, "kinetic_energy": "O 66%, Na 28%", "motion": "shifts H₂O groups"}, {"frequency_cm-1": 165, "symmetry": "B2 (∥ b)", "relative_intensity": 0, "raman_active": true, "kinetic_energy": "O 71%"}, {"frequency_cm-1": 166, "symmetry": "A2", "relative_intensity": null, "raman_active": true, "kinetic_energy": "O 78%", "motion": "shifts H₂O groups"}, {"frequency_cm-1": 169, "symmetry": "B2 (∥ b)", "relative_intensity": 0, "raman_active": true, "kinetic_energy": "Na 54%, O 44%"}, {"frequency_cm-1": 176, "symmetry": "B1 (∥ a)", "relative_intensity": 0, "raman_active": true, "kinetic_energy": "Na 71%, O 26%"}, {"frequency_cm-1": 177, "symmetry": "B1 (∥ a)", "relative_intensity": 1, "raman_active": true, "kinetic_energy": "O 87%"}, {"frequency_cm-1": 181, "symmetry": "A1 (∥ c)", "relative_intensity": 0, "raman_active": true, "kinetic_energy": "O 71%, Na 20%"}, {"frequency_cm-1": 191, "symmetry": "A1 (∥ c)", "relative_intensity": 0, "raman_active": true, "kinetic_energy": "O 76%, Na 20%", "motion": "turns H₂PO₄ groups"}, {"frequency_cm-1": 192, "symmetry": "B2 (∥ b)", "relative_intensity": 1, "raman_active": true, "kinetic_energy": "O 72%, P 15%"}, {"frequency_cm-1": 194, "symmetry": "B1 (∥ a)", "relative_intensity": 0, "raman_active": true, "kinetic_energy": "O 79%"}, {"frequency_cm-1": 200, "symmetry": "A2", "relative_intensity": null, "raman_active": true, "kinetic_energy": "O 76%", "motion": "shifts H₂O groups"}, {"frequency_cm-1": 204, "symmetry": "A1 (∥ c)", "relative_intensity": 0, "raman_active": true, "kinetic_energy": "O 72%"}, {"frequency_cm-1": 206, "symmetry": "A2", "relative_intensity": null, "raman_active": true, "kinetic_energy": "O 51%, Na 38%"}, {"frequency_cm-1": 207, "symmetry": "B1 (∥ a)", "relative_intensity": 3, "raman_active": true, "kinetic_energy": "O 69%, Na 21%"}, {"frequency_cm-1": 213, "symmetry": "B2 (∥ b)", "relative_intensity": 3, "raman_active": true, "kinetic_energy": "O 55%, Na 35%"}, {"frequency_cm-1": 215, "symmetry": "A1 (∥ c)", "relative_intensity": 0, "raman_active": true, "kinetic_energy": "O 78%", "motion": "shifts H₂O groups"}, {"frequency_cm-1": 233, "symmetry": "B1 (∥ a)", "relative_intensity": 0, "raman_active": true, "kinetic_energy": "O 63%, Na 30%", "motion": "shifts H₂O groups"}, {"frequency_cm-1": 236, "symmetry": "B2 (∥ b)", "relative_intensity": 0, "raman_active": true, "kinetic_energy": "O 59%, Na 35%"}, {"frequency_cm-1": 239, "symmetry": "A2", "relative_intensity": null, "raman_active": true, "kinetic_energy": "O 79%, P 15%"}, {"frequency_cm-1": 241, "symmetry": "A2", "relative_intensity": null, "raman_active": true, "kinetic_energy": "O 60%, Na 31%"}, {"frequency_cm-1": 244, "symmetry": "B1 (∥ a)", "relative_intensity": 0, "raman_active": true, "kinetic_energy": "Na 59%, O 37%"}, {"frequency_cm-1": 251, "symmetry": "A1 (∥ c)", "relative_intensity": 2, "raman_active": true, "kinetic_energy": "O 62%, Na 30%"}, {"frequency_cm-1": 269, "symmetry": "B2 (∥ b)", "relative_intensity": 0, "raman_active": true, "kinetic_energy": "O 53%, Na 35%"}, {"frequency_cm-1": 378, "symmetry": "B1 (∥ a)", "relative_intensity": 0, "raman_active": true, "kinetic_energy": "O 91%", "motion": "bends H₂PO₄ groups"}, {"frequency_cm-1": 381, "symmetry": "A1 (∥ c)", "relative_intensity": 0, "raman_active": true, "kinetic_energy": "O 93%", "motion": "bends H₂PO₄ groups"}, {"frequency_cm-1": 388, "symmetry": "B2 (∥ b)", "relative_intensity": 0, "raman_active": true, "kinetic_energy": "O 91%", "motion": "bends H₂PO₄ groups"}, {"frequency_cm-1": 389, "symmetry": "A2", "relative_intensity": null, "raman_active": true, "kinetic_energy": "O 94%", "motion": "bends H₂PO₄ groups"}, {"frequency_cm-1": 391, "symmetry": "A1 (∥ c)", "relative_intensity": 0, "raman_active": true, "kinetic_energy": "O 94%", "motion": "bends H₂PO₄ groups"}, {"frequency_cm-1": 404, "symmetry": "A2", "relative_intensity": null, "raman_active": true, "kinetic_energy": "O 90%", "motion": "bends H₂PO₄ groups"}, {"frequency_cm-1": 419, "symmetry": "B2 (∥ b)", "relative_intensity": 4, "raman_active": true, "kinetic_energy": "O 90%", "motion": "bends H₂PO₄ groups"}, {"frequency_cm-1": 425, "symmetry": "B1 (∥ a)", "relative_intensity": 0, "raman_active": true, "kinetic_energy": "O 80%", "motion": "bends H₂PO₄ groups"}, {"frequency_cm-1": 489, "symmetry": "A1 (∥ c)", "relative_intensity": 0, "raman_active": true, "kinetic_energy": "O 46%, H 41%", "motion": "bends H₂PO₄ groups"}, {"frequency_cm-1": 495, "symmetry": "B1 (∥ a)", "relative_intensity": 0, "raman_active": true, "kinetic_energy": "O 62%, H 19%, P 18%", "motion": "bends H₂PO₄ groups"}, {"frequency_cm-1": 497, "symmetry": "B2 (∥ b)", "relative_intensity": 1, "raman_active": true, "kinetic_energy": "O 60%, P 20%, H 19%", "motion": "bends H₂PO₄ groups"}, {"frequency_cm-1": 497, "symmetry": "A2", "relative_intensity": null, "raman_active": true, "kinetic_energy": "O 47%, H 34%, P 19%", "motion": "bends H₂PO₄ groups"}, {"frequency_cm-1": 503, "symmetry": "A2", "relative_intensity": null, "raman_active": true, "kinetic_energy": "O 66%, P 20%", "motion": "bends H₂PO₄ groups"}, {"frequency_cm-1": 512, "symmetry": "A1 (∥ c)", "relative_intensity": 7, "raman_active": true, "kinetic_energy": "O 72%, P 24%", "motion": "bends H₂PO₄ groups"}, {"frequency_cm-1": 513, "symmetry": "B1 (∥ a)", "relative_intensity": 1, "raman_active": true, "kinetic_energy": "O 64%, H 21%", "motion": "bends H₂PO₄ groups"}, {"frequency_cm-1": 514, "symmetry": "B2 (∥ b)", "relative_intensity": 10, "raman_active": true, "kinetic_energy": "H 56%, O 34%"}, {"frequency_cm-1": 529, "symmetry": "B2 (∥ b)", "relative_intensity": 2, "raman_active": true, "kinetic_energy": "O 73%, P 17%", "motion": "bends H₂PO₄ groups"}, {"frequency_cm-1": 536, "symmetry": "A2", "relative_intensity": null, "raman_active": true, "kinetic_energy": "O 70%, P 17%", "motion": "bends H₂PO₄ groups"}, {"frequency_cm-1": 544, "symmetry": "B2 (∥ b)", "relative_intensity": 0, "raman_active": true, "kinetic_energy": "O 45%, H 38%, P 16%", "motion": "bends H₂PO₄ groups"}, {"frequency_cm-1": 548, "symmetry": "A2", "relative_intensity": null, "raman_active": true, "kinetic_energy": "H 50%, O 37%"}, {"frequency_cm-1": 552, "symmetry": "A1 (∥ c)", "relative_intensity": 1, "raman_active": true, "kinetic_energy": "O 48%, H 39%", "motion": "bends H₂PO₄ groups"}, {"frequency_cm-1": 554, "symmetry": "B1 (∥ a)", "relative_intensity": 1, "raman_active": true, "kinetic_energy": "O 72%, P 23%", "motion": "bends H₂PO₄ groups"}, {"frequency_cm-1": 562, "symmetry": "A1 (∥ c)", "relative_intensity": 0, "raman_active": true, "kinetic_energy": "O 57%, H 29%", "motion": "bends H₂PO₄ groups"}, {"frequency_cm-1": 568, "symmetry": "B1 (∥ a)", "relative_intensity": 1, "raman_active": true, "kinetic_energy": "H 68%, O 29%", "motion": "turns H₂O groups"}, {"frequency_cm-1": 598, "symmetry": "A1 (∥ c)", "relative_intensity": 1, "raman_active": true, "kinetic_energy": "H 95%", "motion": "turns H₂O groups"}, {"frequency_cm-1": 606, "symmetry": "B1 (∥ a)", "relative_intensity": 0, "raman_active": true, "kinetic_energy": "H 91%", "motion": "turns H₂O groups"}, {"frequency_cm-1": 608, "symmetry": "A2", "relative_intensity": null, "raman_active": true, "kinetic_energy": "H 96%", "motion": "turns H₂O groups"}, {"frequency_cm-1": 631, "symmetry": "B2 (∥ b)", "relative_intensity": 0, "raman_active": true, "kinetic_energy": "H 88%", "motion": "turns H₂O groups"}, {"frequency_cm-1": 658, "symmetry": "A2", "relative_intensity": null, "raman_active": true, "kinetic_energy": "H 91%", "motion": "turns H₂O groups"}, {"frequency_cm-1": 665, "symmetry": "B2 (∥ b)", "relative_intensity": 0, "raman_active": true, "kinetic_energy": "H 87%", "motion": "turns H₂O groups"}, {"frequency_cm-1": 669, "symmetry": "A1 (∥ c)", "relative_intensity": 28, "raman_active": true, "kinetic_energy": "H 90%", "motion": "turns H₂O groups"}, {"frequency_cm-1": 692, "symmetry": "B1 (∥ a)", "relative_intensity": 0, "raman_active": true, "kinetic_energy": "H 82%, O 18%", "motion": "turns H₂O groups"}, {"frequency_cm-1": 875, "symmetry": "B2 (∥ b)", "relative_intensity": 0, "raman_active": true, "kinetic_energy": "O 83%", "motion": "stretches P–O symmetrically"}, {"frequency_cm-1": 889, "symmetry": "A2", "relative_intensity": null, "raman_active": true, "kinetic_energy": "O 64%, H 26%", "motion": "stretches P–O symmetrically"}, {"frequency_cm-1": 890, "symmetry": "B1 (∥ a)", "relative_intensity": 0, "raman_active": true, "kinetic_energy": "H 56%, O 42%"}, {"frequency_cm-1": 893, "symmetry": "A1 (∥ c)", "relative_intensity": 0, "raman_active": true, "kinetic_energy": "H 68%, O 28%", "motion": "bends H₂PO₄ groups"}, {"frequency_cm-1": 894, "symmetry": "B1 (∥ a)", "relative_intensity": 2, "raman_active": true, "kinetic_energy": "O 48%, H 46%"}, {"frequency_cm-1": 899, "symmetry": "B2 (∥ b)", "relative_intensity": 2, "raman_active": true, "kinetic_energy": "H 93%", "motion": "bends H₂PO₄ groups"}, {"frequency_cm-1": 904, "symmetry": "A2", "relative_intensity": null, "raman_active": true, "kinetic_energy": "H 68%, O 31%", "motion": "bends H₂PO₄ groups"}, {"frequency_cm-1": 908, "symmetry": "A1 (∥ c)", "relative_intensity": 3, "raman_active": true, "kinetic_energy": "O 62%, H 28%", "motion": "stretches P–O symmetrically"}, {"frequency_cm-1": 937, "symmetry": "A1 (∥ c)", "relative_intensity": 4, "raman_active": true, "kinetic_energy": "H 82%", "motion": "bends H₂PO₄ groups"}, {"frequency_cm-1": 940, "symmetry": "B2 (∥ b)", "relative_intensity": 2, "raman_active": true, "kinetic_energy": "H 80%, O 15%", "motion": "bends H₂PO₄ groups"}, {"frequency_cm-1": 945, "symmetry": "A2", "relative_intensity": null, "raman_active": true, "kinetic_energy": "O 53%, P 35%", "motion": "stretches P–O antisymmetrically"}, {"frequency_cm-1": 947, "symmetry": "B1 (∥ a)", "relative_intensity": 0, "raman_active": true, "kinetic_energy": "H 77%, O 16%", "motion": "bends H₂PO₄ groups"}, {"frequency_cm-1": 950, "symmetry": "A2", "relative_intensity": null, "raman_active": true, "kinetic_energy": "H 83%", "motion": "bends H₂PO₄ groups"}, {"frequency_cm-1": 968, "symmetry": "B2 (∥ b)", "relative_intensity": 0, "raman_active": true, "kinetic_energy": "O 55%, P 36%", "motion": "stretches P–O antisymmetrically"}, {"frequency_cm-1": 972, "symmetry": "B1 (∥ a)", "relative_intensity": 17, "raman_active": true, "kinetic_energy": "O 50%, P 32%, H 18%", "motion": "stretches P–O antisymmetrically"}, {"frequency_cm-1": 975, "symmetry": "A1 (∥ c)", "relative_intensity": 14, "raman_active": true, "kinetic_energy": "O 53%, P 31%, H 16%", "motion": "stretches P–O antisymmetrically"}, {"frequency_cm-1": 989, "symmetry": "A1 (∥ c)", "relative_intensity": 3, "raman_active": true, "kinetic_energy": "O 65%, P 29%", "motion": "stretches P–O"}, {"frequency_cm-1": 1048, "symmetry": "B1 (∥ a)", "relative_intensity": 11, "raman_active": true, "kinetic_energy": "O 58%, P 33%", "motion": "stretches P–O"}, {"frequency_cm-1": 1063, "symmetry": "A2", "relative_intensity": null, "raman_active": true, "kinetic_energy": "O 58%, P 34%", "motion": "stretches P–O"}, {"frequency_cm-1": 1097, "symmetry": "B2 (∥ b)", "relative_intensity": 16, "raman_active": true, "kinetic_energy": "O 62%, P 35%", "motion": "stretches P–O symmetrically"}, {"frequency_cm-1": 1168, "symmetry": "B1 (∥ a)", "relative_intensity": 20, "raman_active": true, "kinetic_energy": "O 54%, P 38%", "motion": "stretches P–O"}, {"frequency_cm-1": 1172, "symmetry": "A1 (∥ c)", "relative_intensity": 0, "raman_active": true, "kinetic_energy": "O 56%, P 42%", "motion": "stretches P–O"}, {"frequency_cm-1": 1177, "symmetry": "B2 (∥ b)", "relative_intensity": 2, "raman_active": true, "kinetic_energy": "O 54%, P 42%", "motion": "stretches P–O antisymmetrically"}, {"frequency_cm-1": 1184, "symmetry": "A2", "relative_intensity": null, "raman_active": true, "kinetic_energy": "O 56%, P 41%", "motion": "stretches P–O"}, {"frequency_cm-1": 1265, "symmetry": "B2 (∥ b)", "relative_intensity": 17, "raman_active": true, "kinetic_energy": "H 91%", "motion": "bends H₂PO₄ groups"}, {"frequency_cm-1": 1269, "symmetry": "A1 (∥ c)", "relative_intensity": 0, "raman_active": true, "kinetic_energy": "H 92%", "motion": "bends H₂PO₄ groups"}, {"frequency_cm-1": 1272, "symmetry": "A2", "relative_intensity": null, "raman_active": true, "kinetic_energy": "H 91%", "motion": "bends H₂PO₄ groups"}, {"frequency_cm-1": 1292, "symmetry": "B1 (∥ a)", "relative_intensity": 0, "raman_active": true, "kinetic_energy": "H 87%", "motion": "bends H₂PO₄ groups"}, {"frequency_cm-1": 1294, "symmetry": "B2 (∥ b)", "relative_intensity": 0, "raman_active": true, "kinetic_energy": "H 92%", "motion": "bends H₂PO₄ groups"}, {"frequency_cm-1": 1307, "symmetry": "A2", "relative_intensity": null, "raman_active": true, "kinetic_energy": "H 89%", "motion": "bends H₂PO₄ groups"}, {"frequency_cm-1": 1310, "symmetry": "A1 (∥ c)", "relative_intensity": 5, "raman_active": true, "kinetic_energy": "H 90%", "motion": "bends H₂PO₄ groups"}, {"frequency_cm-1": 1312, "symmetry": "B1 (∥ a)", "relative_intensity": 2, "raman_active": true, "kinetic_energy": "H 85%", "motion": "bends H₂PO₄ groups"}, {"frequency_cm-1": 1687, "symmetry": "A1 (∥ c)", "relative_intensity": 0, "raman_active": true, "kinetic_energy": "H 93%", "motion": "bends H₂O groups"}, {"frequency_cm-1": 1689, "symmetry": "B1 (∥ a)", "relative_intensity": 3, "raman_active": true, "kinetic_energy": "H 93%", "motion": "bends H₂O groups"}, {"frequency_cm-1": 1699, "symmetry": "B2 (∥ b)", "relative_intensity": 2, "raman_active": true, "kinetic_energy": "H 94%", "motion": "bends H₂O groups"}, {"frequency_cm-1": 1701, "symmetry": "A2", "relative_intensity": null, "raman_active": true, "kinetic_energy": "H 94%", "motion": "bends H₂O groups"}, {"frequency_cm-1": 2799, "symmetry": "A1 (∥ c)", "relative_intensity": 26, "raman_active": true, "kinetic_energy": "H 93%", "motion": "stretches O–H"}, {"frequency_cm-1": 2806, "symmetry": "B2 (∥ b)", "relative_intensity": 100, "raman_active": true, "kinetic_energy": "H 93%", "motion": "stretches O–H"}, {"frequency_cm-1": 2829, "symmetry": "B1 (∥ a)", "relative_intensity": 100, "raman_active": true, "kinetic_energy": "H 93%", "motion": "stretches O–H"}, {"frequency_cm-1": 2850, "symmetry": "A2", "relative_intensity": null, "raman_active": true, "kinetic_energy": "H 93%", "motion": "stretches O–H"}, {"frequency_cm-1": 2916, "symmetry": "A1 (∥ c)", "relative_intensity": 66, "raman_active": true, "kinetic_energy": "H 93%", "motion": "stretches O–H"}, {"frequency_cm-1": 2957, "symmetry": "A2", "relative_intensity": null, "raman_active": true, "kinetic_energy": "H 93%", "motion": "stretches O–H"}, {"frequency_cm-1": 2987, "symmetry": "B1 (∥ a)", "relative_intensity": 18, "raman_active": true, "kinetic_energy": "H 94%", "motion": "stretches O–H"}, {"frequency_cm-1": 3029, "symmetry": "B2 (∥ b)", "relative_intensity": 0, "raman_active": true, "kinetic_energy": "H 93%", "motion": "stretches O–H"}, {"frequency_cm-1": 3563, "symmetry": "A1 (∥ c)", "relative_intensity": 0, "raman_active": true, "kinetic_energy": "H 95%", "motion": "stretches O–H"}, {"frequency_cm-1": 3563, "symmetry": "B2 (∥ b)", "relative_intensity": 23, "raman_active": true, "kinetic_energy": "H 95%", "motion": "stretches O–H"}, {"frequency_cm-1": 3569, "symmetry": "A2", "relative_intensity": null, "raman_active": true, "kinetic_energy": "H 95%", "motion": "stretches O–H"}, {"frequency_cm-1": 3570, "symmetry": "B1 (∥ a)", "relative_intensity": 2, "raman_active": true, "kinetic_energy": "H 95%", "motion": "stretches O–H"}, {"frequency_cm-1": 3627, "symmetry": "A1 (∥ c)", "relative_intensity": 0, "raman_active": true, "kinetic_energy": "H 93%", "motion": "stretches O–H"}, {"frequency_cm-1": 3628, "symmetry": "B1 (∥ a)", "relative_intensity": 22, "raman_active": true, "kinetic_energy": "H 94%", "motion": "stretches O–H"}, {"frequency_cm-1": 3634, "symmetry": "B2 (∥ b)", "relative_intensity": 28, "raman_active": true, "kinetic_energy": "H 93%", "motion": "stretches O–H antisymmetrically"}, {"frequency_cm-1": 3638, "symmetry": "A2", "relative_intensity": null, "raman_active": true, "kinetic_energy": "H 93%", "motion": "stretches O–H antisymmetrically"}]}, "structure": {"cell": {"a": 7.567, "b": 7.823, "c": 7.344}, "sites": [["Na", "4a", 0.0015, 0.0154, 0], ["H", "4a", 0.0521, 0.3913, 0.0197], ["H", "4a", 0.1929, 0.7323, 0.7712], ["H", "4a", 0.2128, 0.6607, 0.1347], ["H", "4a", 0.2226, 0.4086, 0.2571], ["P", "4a", 0.1251, 0.3765, 0.7354], ["O", "4a", 0.0425, 0.5462, 0.1546], ["O", "4a", 0.076, 0.2984, 0.9281], ["O", "4a", 0.1657, 0.2119, 0.6195], ["O", "4a", 0.163, 0.8534, 0.7687], ["O", "4a", 0.2202, 0.9953, 0.2471]], "relaxed_in": "r²SCAN", "starting_structure": "a calculated one from the Materials Project"}, "ground_state": {"method": "r²SCAN", "program": "dft", "energy_above_hull_meV_per_atom": 1, "magnetic_order": "none"}, "notes_on_the_results": {"notes": ["The second strongest line, at 2806 cm⁻¹, is 100% as strong as the strongest, so a small error could make them change places.", "The Born charges, as means over directions and each element's atoms, are 1.11 for Na, 0.66 for H, 3.14 for P and −1.38 for O. A line's dipole needn't follow from the mean Born charges, since their principal values run from 0.26 to 1.84 for H and from −2.53 to −0.74 for O.", "A proton lies in a short hydrogen bond, which harmonic vibrations describe poorly.", "The remaining notes are on the crystal's structure and ground state.", "Learned potentials relaxed some other structures of this formula and put them higher, and DFT didn't calculate them, so one may still be lower."]}, "run_times": {"this_property": ["r²SCAN DFPT Γ-point phonons, permittivity and Born charges with their ground state (44 atoms, 3×3×3 k-mesh, further k-points of its own for the field's response): 3.3 min on 16 vCPUs (Intel Xeon)."]}}